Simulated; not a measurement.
{"formula": "Nb4Rh", "space_group": "R-3m", "property": "relaxed structure and formation energy", "method": {"name": "r²SCAN", "program": "dft", "known_error": "On alloys and other crystals with few anions or none in our tests, it missed measured formation enthalpies by 0.05 eV per atom and volumes by 1.5% on average. Its competing phases and elements may have used any of our builds. Put on one zero, their energies agreed within 0.13 meV per atom in nine of ten, but about one magnetic run in fifty ended in another state."}, "notes": ["A learned potential took the relaxation's first steps, and DFT finished it. No distortion of lower symmetry was looked for, except any that an order of spins or orbitals brings, so the crystal may be unstable against one.", "The hull is built from a list of measured and predicted phases of these elements, in the same method. Most of those were relaxed by a learned potential and then loosely by DFT, which in a few left the potential's cell as it was.", "In our tests the cohesive energies of 22 transition metals missed by 0.4 eV per atom on average, and a compound carries its elements' errors in proportion.", "The states at the Fermi level are averaged over about 0.1 eV.", "A label such as Nb1 counts that element's sites, in the structure's order.", "The formation energy is relative to bcc Nb and fcc Rh."], "values": {"formation_energy_eV_per_atom": -0.177, "energy_above_hull_meV_per_atom": 81, "cohesive_energy_eV_per_atom": 6.41, "band_gap_eV": 0.0, "states_at_fermi_level_per_eV_per_atom": 0.76, "unenhanced_sommerfeld_coefficient_mJ_per_K2_per_mol_of_atoms": 1.8, "density_g_per_cm3": 9.25, "volume_Å3_per_atom": 17.05, "magnetic_order": "none", "dimensions_of_bonding": 3, "is_polar": false, "nearest_neighbours_Å": {"Nb–Rh": 2.76, "Nb–Nb": 2.79}, "neighbours": {"Nb1": "4 Rh (1 at 2.76 and 3 at 3.26 Å) and 10 Nb (7 at 2.80 to 2.82 and 3 at 3.23 Å)", "Nb2": "11 Nb (5 at 2.79 to 2.82 and 6 at 3.23 to 3.24 Å) and 3 Rh at 2.82 Å", "Rh": "14 Nb (2 at 2.76, 6 at 2.82 and 6 at 3.26 Å)"}, "lowest_mixture_of_other_formulas": [{"formula": "Nb3Rh", "space_group": "Pm-3n", "share_of_atoms": 0.64, "formation_energy_eV_per_atom": -0.315, "structure_is_from": "the Materials Project"}, {"formula": "Nb8Rh", "space_group": "I4/mmm", "share_of_atoms": 0.36, "formation_energy_eV_per_atom": -0.157, "structure_is_from": "OQMD"}], "energy_above_that_mixture_meV_per_atom": 81}, "structure": {"cell": {"a": 4.604, "c": 13.927}, "sites": [["Nb", "6c", 0, 0, 0.1981], ["Nb", "6c", 0, 0, 0.4], ["Rh", "3a", 0, 0, 0]], "relaxed_in": "r²SCAN", "before_relaxation": {"source": "a calculated one from the Alexandria database", "space_group": "R-3m", "cell": {"a": 4.636, "c": 14.015}, "sites": [["Nb", "6c", 0, 0, 0.1979], ["Nb", "6c", 0, 0, 0.3997], ["Rh", "3a", 0, 0, 0]]}}, "notes_on_the_results": {"notes": ["Another structure of this formula, one from the Materials Project in space group Fmmm, lies 30 meV per atom above the crystal.", "No lower state came from starting with parallel or opposed spins."]}, "run_times": {"relaxation_and_ground_state": ["The learned potential PET-MAD, first guess at the structure, which DFT may not use (5 atoms): 13 s on 4 vCPUs (Intel Xeon).", "r²SCAN single point, 8 runs: from 5 s (5 atoms, 432 k-points, light settings) to 12 s (10 atoms, 256 k-points, spin-polarised, light settings) on 4 vCPUs (AMD EPYC), summing to 63 s.", "r²SCAN single point, 2 runs (10 atoms, spin-polarised, light settings): 8 s (256 k-points) and 15 s (216 k-points) on 16 vCPUs.", "r²SCAN relaxation (5 atoms, 448 k-points, 6 steps): 10 s on 4 vCPUs (AMD EPYC).", "r²SCAN single point with band energies (5 atoms, 675 k-points, bands at 288 k-points): 10 s on 4 vCPUs (AMD EPYC).", "Together these used 13 vCPU-minutes."]}}